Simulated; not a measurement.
{"formula": "GaAlSb2", "space_group": "I-42d", "property": "point defect", "of": {"defect": "interstitial Sb"}, "method": {"name": "HSE06 supercell at one k-point, with the atoms held where r²SCAN+rVV10 left them after a search in PBEsol, and corrected for its size", "program": "VASP 6.6.1, with our DFT code for the band gap and the permittivities, and pydefect 0.10.1 for the correction", "known_error": "This sort of defect wasn't checked systematically, but donors' levels deeper than 0.1 eV were 0.3 eV from measured ones on average, and anion vacancies' 0.5 eV."}, "notes": ["Charges from +1 to −3 were calculated, in a supercell of 48 atoms whose images lie 11.5 Å apart. There, at one mean-value k-point, away from Γ, VASP relaxed 17 defect structures with PBEsol, and then, with r²SCAN+rVV10, the best at each charge that the defect held. A relaxation stops, often at its first step in the second functional, once it is predicted to gain under 4 meV more in the first or 8 meV in the second, and that gain is counted. One that runs out of steps may have up to 50 meV left. The size correction (after Kumagai and Oba) uses a static permittivity of 13.4 to 13.5 by axis.", "Only its likeliest places were calculated, so a lower one may have been missed. Only the nearest neighbours are listed, so longer bonds may be left out.", "The remaining notes are on the crystal's structure and ground state.", "Without spin–orbit coupling, a narrow gap in r²SCAN+rVV10 of a compound of Sb, Te, Hg or Tl can be too wide as well as too narrow.", "With spin–orbit coupling a gap in r²SCAN+rVV10 is usually too narrow, so it needn't be nearer the real one than the gap without."], "structure": {"cell": {"a": 6.141, "c": 12.228}, "sites": [["Ga", "4a", 0, 0, 0], ["Al", "4b", 0, 0, 0.5], ["Sb", "8d", 0.2476, 0.25, 0.125]], "relaxed_in": "r²SCAN+rVV10", "starting_structure": "a calculated one from the Alexandria database"}, "values": {"host_band_gap_eV": 1.42, "stable_charges": [1, -1], "further_charges_may_be_stable": true, "transition_levels": [{"charges": "+1/-1", "above_valence_band_eV": 0.68, "below_conduction_band_eV": 0.73}]}, "ground_state": {"method": "r²SCAN+rVV10", "program": "our DFT code", "energy_above_hull_meV_per_atom": 3, "magnetic_order": "none"}, "notes_on_the_results": {"notes": ["VASP then ran HSE06 on five of the defect's structures and on the perfect cell, with the atoms held. Those are the states that were stable in r²SCAN or might become so, and the hybrid hasn't tested any other charge. The valence-band top is the perfect cell's highest level, moved by r²SCAN's step from its k-point to the true top, and the gap of 1.4 eV is HSE06's by our DFT code. These values leave out spin–orbit coupling, which narrows the ground state's gap by 0.21 eV.", "As the Fermi level rises through the gap, the defect's charge goes from +1 to −1. (+1/−1) lies 0.68 eV above the valence-band top and 0.73 eV below the conduction-band bottom. It takes more than one electron at once, but there the charge 0 lies 0.02 eV higher, so near that a negative U isn't shown.", "Counting from the valence-band top, the study from r²SCAN+rVV10's energies, in the same gap, has (+1/0) at 0.54 eV; (0/−1) at 0.59 eV.", "At a charge of −1, it has 1 Ga at 2.54 Å, 2 Al at 2.74 to 2.77 Å and 1 Sb at 2.85 Å, and one Sb atom has moved 1.5 Å away from it. At a charge of +1, it has 1 Ga at 2.53 Å and 2 Sb at 2.79 Å, and one Ga atom has moved 1.1 Å away from it."]}, "run_times": {"this_property": ["Our DFT code, r²SCAN single point, 2 runs (8 atoms): 7 s (36 k-points) and 7 s (200 k-points) on 4 vCPUs (AMD EPYC).", "Our DFT code, r²SCAN single point with band energies, 3 runs (8 atoms): from 7 s (75 k-points, bands at 4 k-points) to 10 s (36 k-points, bands at 49 k-points) on 4 vCPUs (AMD EPYC), summing to 25 s.", "Our DFT code, HSE06 single point with band energies (8 atoms, 75 k-points, bands at 5 k-points): 89 s on 16 vCPUs (AMD EPYC).", "Our DFT code, r²SCAN DFPT Γ-point phonons, permittivity and Born charges with their ground state (8 atoms, 5×5×5 k-mesh, 9×9×9 k-mesh for the density and further k-points of its own for the field's response): 80 s on 16 vCPUs (AMD EPYC).", "pydefect, finite-size charge corrections, 23 runs: 2 to 3 s each on 4 vCPUs, summing to 49 s.", "Its runs, timed or not, include those on the perfect crystal, and the semilocal search for the defect's structures."]}}